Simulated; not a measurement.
{"series": "Guests making the same hops into vacancies of amorphous Ta₂N, in which only the guest changes", "guest": "Au", "host": "amorphous Ta₂N", "what": "One Au atom on a site of Ta, hopping into a vacancy of that site's element beside it. A real glass needn't diffuse by vacancies, which can close up, above all when it's warm.", "method": "Plane-wave PAW DFT in our DFT code, in neutral cells at the host's own lattice, with a Gaussian smearing of 0.1 eV and no vibrational terms. r²SCAN relaxed the atoms to about 0.025 eV/Å, and ran climbing-image elastic bands to 0.06, at the one k-point (¼, ¼, ¼) and without the program's default test that a top has only one unstable direction. Its energies are single points with a search for lower electronic states, on a shifted 2×2×2 mesh, with a smooth cutoff centred on 510 eV, and are extrapolated to no smearing. PBEsol and RPBE have the same structures, scaled to the host's volume in that functional, with no relaxation or search of their own, so a very low barrier can come out negative. They start from r²SCAN's state, or for a foreign guest from V to Ni afresh, with a moment on it.", "search": "The learned potential PET-MAD-S 1.6 tried 24 random vacancies, each with up to three of its nearest like atoms. 23 stayed open at both ends of a hop with a barrier, and each took its easiest such hop. r²SCAN ran 12 of them for the host's own atom, and these are among those that it confirmed. So they aren't a fair sample of all its sites, and probably favour that atom over a guest. A guest starts from that atom's band. The potential also relaxed three bowed paths for it, and r²SCAN ran the lowest that went another way, if that was about as low. Other neighbours' hops, and the vacancy's way back round the guest, weren't tried.", "definitions": "The substitution energy is that of exchanging a host atom for the guest, with both elements as reservoirs. It and the binding count from any lower state to which the host relaxed once its atom was put back (host_settled_by_eV). A vacancy's formation energy is against its own element too. The binding is positive where the guest makes the vacancy cheaper to form. The barrier is the path's top over its start. The activation over the host's own atom is the guest's barrier, less that atom's on the same hop and less the binding. An element's reference is its crystal, relaxed in each functional: face-centred cubic Au; body-centred cubic Ta. A rate is (kT/h) exp(−barrier/kT), with that prefactor assumed, for a guest that is already at the start. It ignores the hop back, and so is no rate of diffusion. Neighbours lie within 0.45 Å of the sum of the two covalent radii. Charges and volumes are Bader's, and are null where the program warned of unstable basins at or beside the guest, and for Be, whose charges proved erratic. Moments are Hirshfeld's, and in a host that is otherwise no magnet a small one on the cell alone may be an artefact. atoms_near lists those within 3.6 Å of the guest, by their x, y and z from it in Å. band is at the one k-point, and gives each image's distance of the guest from its start in Å, and its energy in eV. Of the other bands, an unfinished one was usually stopped as too high, so its top is no saddle, and one to no well ends under 0.05 eV below its top. band's_warnings are the program's own codes. estimated_change_at_a_relaxed_volume_eV comes from the pressures and the bulk modulus, and isn't included in any value.", "lab_check": "This sort of host hasn't been checked. In metallic glasses, changes between guests in the main method's mean activation over the host's own atom missed those in measured activation energies of diffusion by 105% of their size.", "known_errors": "Sites differ, and one guest's barriers in one host scatter by a median 60% of their mean. A missed path leaves a barrier too high. Twice as many bowed paths from another seed moved 48 barriers by a mean of 0.000 eV (0.0% of their mean size). Going from the one k-point to the mesh moved 1309 barriers of voids and vacancies by a mean of 0.05 eV (5% of their mean size), and a 3×3×3 mesh then moved 16 voids' barriers by a mean of 0.02 eV (1% of their mean size). VASP's r²SCAN, on the same structures, differed from 23 barriers by a mean of 0.005 eV (0.5% of their mean size). The test of a top's order left 13 voids' barriers unchanged, 12 of them in metallic glasses. Three more, in trial cells of nitrides, gave no comparison, as the repeat found a lower start. No larger cell was tried.", "the_host": {"cells": "3 periodic cells with no surface, chosen from four or five for a low energy and no strong Bragg peak, though so small a cell can be partly ordered or demixed. Learned potentials quenched them from the melt (NEP89, under 1 GPa, at about 600 K/ps; PET-MAD-S 1.6 at about 3000 K/ps), with springs to keep hot anions from pairing. The learned PET-MAD-S 1.6 annealed each briefly and kept whichever of 460 or more local disturbances, swaps of unlike atoms among them, lowered it, and r²SCAN relaxed it to about zero stress. Such a glass can still settle further, and a deposited film can be more porous, less pure or crystalline.", "atoms_in_a_cell": {"N": 36, "Ta": 72}, "in_r²SCAN_without_spin": {"density_g_cm3": 14.87, "one_cell's_rough_bulk_modulus_GPa": 240, "states_at_the_Fermi_level_per_eV_and_atom": 0.42, "mean_Bader_charges_e": {"N": -1.76, "Ta": 0.88}}}, "over_the_hops": {"on_Ta_sites": {"substitution_energy_eV": {"count": 4, "mean": {"r²SCAN": 2.21, "PBEsol": 2.28, "RPBE": 2.08}, "r²SCAN's_range": [0.34, 3.79], "r²SCAN's_standard_error": 0.83, "methods'_agreement_beyond_0.05_eV": {"on_each_member's_sign": {"agree": 4, "disagree": 0}, "on_each_pair's_order": {"agree": 6, "disagree": 0}}}, "binding_to_the_vacancy_eV": {"count": 1, "mean": {"r²SCAN": 0.47, "PBEsol": 0.5, "RPBE": 0.53}, "methods'_agreement_beyond_0.05_eV": {"on_each_member's_sign": {"agree": 1, "disagree": 0}}}, "barrier_eV": {"count": 2, "mean": {"r²SCAN": 0.25, "PBEsol": 0.25, "RPBE": 0.21}, "r²SCAN's_range": [0.16, 0.34], "r²SCAN's_standard_error": 0.09, "methods'_agreement_beyond_0.05_eV": {"on_each_member's_sign": {"agree": 2, "disagree": 0}, "on_each_pair's_order": {"agree": 1, "disagree": 0}}}, "activation_over_the_host's_own_atom_eV": {"count": 1, "mean": {"r²SCAN": -0.85, "PBEsol": -0.78, "RPBE": -0.95}, "methods'_agreement_beyond_0.05_eV": {"on_each_member's_sign": {"agree": 1, "disagree": 0}}}}}, "hops": [{"hop": 1, "cell": 1, "between_sites_of": "Ta", "left_the_site": "With no vacancy beside it, the guest slid 1.0 Å off the site.", "no_binding": "Beside the vacancy the guest led to an arrangement that is lower for the host's own atom too, and that gain would count as binding.", "doubts": ["At the start, the guest lies over 1 Å from its place in the hop of the host's own atom."], "barrier_eV": {"r²SCAN": 0.16, "PBEsol": 0.19, "RPBE": 0.13}, "end_over_start_eV": {"r²SCAN": -0.66, "PBEsol": -0.69, "RPBE": -0.62}, "substitution_energy_eV": {"r²SCAN": 1.31, "PBEsol": 1.43, "RPBE": 1.22}, "barrier_of_the_host's_own_atom_eV": {"r²SCAN": 0.29, "PBEsol": 0.47, "RPBE": 0.35}, "vacancy's_formation_energy_with_no_guest_eV": {"r²SCAN": 2.66, "PBEsol": 2.77, "RPBE": 2.37}, "log10_of_the_hop's_rate_per_s": {"100 °C": {"r²SCAN": 10.7, "PBEsol": 10.3, "RPBE": 11.1, "spread": 0.8}, "400 °C": {"r²SCAN": 11.9, "PBEsol": 11.7, "RPBE": 12.2, "spread": 0.5}}, "in_r²SCAN": {"with_no_vacancy": {"distance_from_the_site_Å": 1.0, "neighbours": {"N": {"count": 1, "shortest_Å": 2.42, "mean_Å": 2.42}, "Ta": {"count": 9, "shortest_Å": 2.74, "mean_Å": 2.96}}, "charge_e": -1.08, "volume_Å³": 21.7, "moment_μB": 0.0}, "at_the_start": {"neighbours": {"N": {"count": 1, "shortest_Å": 2.38, "mean_Å": 2.38}, "Ta": {"count": 7, "shortest_Å": 2.77, "mean_Å": 2.98}}, "charge_e": -0.77, "volume_Å³": 23.2, "moment_μB": 0.0, "atoms_near": "N 0.20 0.06 -2.37; N -0.48 -2.13 1.58; Ta 0.94 -0.89 2.46; Ta 2.57 1.00 0.47; Ta -1.67 1.28 -1.89; Ta 2.10 -1.03 -1.77; Ta 0.81 -2.90 0.21; N 1.22 2.51 1.15; N -0.43 0.54 3.02; Ta -2.12 -0.57 2.18; N -2.43 -0.67 -1.99; N 0.71 -2.69 -1.95; Ta -0.83 -1.62 -2.88; N 2.39 2.22 -1.36; Ta 1.18 1.70 -2.88; Ta 0.62 3.46 -0.56"}, "at_the_top": {"neighbours": {"Ta": {"count": 7, "shortest_Å": 2.65, "mean_Å": 3.04}}, "charge_e": -0.77, "volume_Å³": 23.9, "moment_μB": 0.0, "atoms_near": "Ta -1.43 0.69 -2.12; N 1.54 2.02 0.96; N 0.49 -0.53 -2.65; N -0.17 -0.02 2.85; Ta 2.82 0.45 0.25; Ta 1.19 -1.44 2.23; N -0.23 -2.63 1.32; Ta -1.89 -1.10 1.98; Ta 0.89 2.90 -0.78; N -2.16 -1.26 -2.19; Ta 2.29 -1.57 -1.93; Ta 1.32 1.40 2.79; N -3.33 -0.30 0.77; N 2.66 1.68 -1.58; Ta 1.43 1.14 -3.08"}, "moving_most_across_the_top": "the guest", "at_the_end": {"neighbours": {"N": {"count": 1, "shortest_Å": 2.48, "mean_Å": 2.48}, "Ta": {"count": 8, "shortest_Å": 2.55, "mean_Å": 2.92}}, "charge_e": -1.0, "volume_Å³": 23.0, "moment_μB": 0.0}, "jump_Å": 2.74, "neighbours_left_behind": 6, "other_atoms_that_moved_over_1_Å": [], "band": [[0.0, 0.0], [0.3, 0.1], [0.6, 0.18], [1.0, 0.08], [1.3, -0.07], [1.6, -0.24], [1.9, -0.37], [2.2, -0.51], [2.4, -0.57], [2.7, -0.62], [2.7, -0.63]], "moved_with_spin": false, "rise_in_the_cell's_pressure_from_start_to_top_GPa": 0.0, "estimated_change_at_a_relaxed_volume_eV": {"barrier": 0.0}}}, {"hop": 2, "cell": 1, "between_sites_of": "Ta", "no_barrier": "The guest hardly rests at its start, as its path rises by under 0.05 eV, on the band or in the single points.", "no_binding": "The pair falls from its start with hardly any barrier, so that is no resting place.", "doubts": ["Some of these results are doubtful; see the notes after them."], "substitution_energy_eV": {"r²SCAN": 3.4, "PBEsol": 3.39, "RPBE": 3.2}, "barrier_of_the_host's_own_atom_eV": {"r²SCAN": 1.17, "PBEsol": 1.09, "RPBE": 1.15}, "vacancy's_formation_energy_with_no_guest_eV": {"PBEsol": 1.79, "RPBE": 1.34}, "in_r²SCAN": {"with_no_vacancy": {"distance_from_the_site_Å": 0.4, "neighbours": {"N": {"count": 2, "shortest_Å": 2.21, "mean_Å": 2.33}, "Ta": {"count": 9, "shortest_Å": 2.72, "mean_Å": 2.93}}, "charge_e": -0.63, "volume_Å³": 18.6, "moment_μB": 0.0}, "at_the_start": {"neighbours": {"N": {"count": 1, "shortest_Å": 2.45, "mean_Å": 2.45}, "Ta": {"count": 8, "shortest_Å": 2.62, "mean_Å": 2.95}}, "charge_e": -0.77, "volume_Å³": 21.6, "moment_μB": 0.0, "atoms_near": "N -1.87 1.54 0.35; N -2.15 -1.43 -0.39; Ta 2.20 -1.41 -0.10; Ta -0.97 1.94 -1.65; Ta 1.58 2.23 -0.66; Ta -1.77 -1.52 1.62; N 2.78 0.77 -0.04; Ta -0.56 -2.72 -0.90; N -1.13 0.04 2.77; Ta 2.23 0.70 1.98; Ta -2.39 -0.40 -2.11; N -0.80 -1.66 -2.81; Ta -0.76 3.25 0.85; N 2.34 -1.33 -2.21"}}, "notes_on_the_results": {"doubts": ["At the start, a host atom lies over 1 Å from its place in the hop of the host's own atom."]}}, {"hop": 3, "cell": 2, "between_sites_of": "Ta", "doubts": ["Some of these results are doubtful; see the notes after them."], "barrier_eV": {"r²SCAN": 0.34, "PBEsol": 0.31, "RPBE": 0.29}, "end_over_start_eV": {"r²SCAN": 0.25, "PBEsol": 0.21, "RPBE": 0.22}, "substitution_energy_eV": {"r²SCAN": 0.34, "PBEsol": 0.34, "RPBE": 0.39}, "binding_to_the_vacancy_eV": {"r²SCAN": 0.47, "PBEsol": 0.5, "RPBE": 0.53}, "activation_over_the_host's_own_atom_eV": {"r²SCAN": -0.85, "PBEsol": -0.78, "RPBE": -0.95}, "barrier_of_the_host's_own_atom_eV": {"r²SCAN": 0.72, "PBEsol": 0.58, "RPBE": 0.71}, "vacancy's_formation_energy_with_no_guest_eV": {"r²SCAN": 1.71, "PBEsol": 1.98, "RPBE": 1.4}, "log10_of_the_hop's_rate_per_s": {"100 °C": {"r²SCAN": 8.3, "PBEsol": 8.7, "RPBE": 8.9, "spread": 0.6}, "400 °C": {"r²SCAN": 10.6, "PBEsol": 10.8, "RPBE": 10.9, "spread": 0.3}}, "in_r²SCAN": {"with_no_vacancy": {"distance_from_the_site_Å": 0.3, "neighbours": {"Ta": {"count": 9, "shortest_Å": 2.71, "mean_Å": 2.94}}, "charge_e": -1.39, "volume_Å³": 23.1, "moment_μB": 0.0}, "at_the_start": {"neighbours": {"Ta": {"count": 7, "shortest_Å": 2.77, "mean_Å": 2.95}}, "charge_e": -1.08, "volume_Å³": 25.2, "moment_μB": 0.0, "atoms_near": "N 1.37 -1.54 -1.75; N -0.65 2.52 0.87; Ta -0.33 -1.14 2.50; Ta -2.28 -1.63 0.08; Ta 1.48 -2.49 0.00; Ta 2.51 0.35 -1.54; Ta -0.26 2.56 -1.49; Ta -2.70 1.23 0.72; N -1.88 -1.70 -1.90; Ta -2.34 0.34 -2.19; N -2.28 2.17 -1.12; N 0.40 0.65 3.32; Ta 0.42 -0.85 -3.45"}, "at_the_top": {"neighbours": {"Ta": {"count": 8, "shortest_Å": 2.8, "mean_Å": 3.14}}, "charge_e": -0.81, "volume_Å³": 24.8, "moment_μB": 0.0, "atoms_near": "N -1.54 2.24 0.40; Ta 1.81 0.08 -2.13; Ta -1.23 -1.41 2.09; N 0.53 -1.69 -2.20; Ta 0.58 -2.77 -0.48; N -0.51 0.42 2.90; Ta 0.26 2.99 1.03; Ta -1.14 2.34 -1.94; N 2.23 2.44 0.53; Ta 1.45 -0.48 2.99; Ta 3.00 -1.49 0.37; Ta -3.00 -1.75 -0.34"}, "moving_most_across_the_top": "the guest", "at_the_end": {"neighbours": {"Ta": {"count": 7, "shortest_Å": 2.77, "mean_Å": 2.98}}, "charge_e": -0.86, "volume_Å³": 24.2, "moment_μB": 0.0}, "jump_Å": 1.73, "neighbours_left_behind": 4, "other_atoms_that_moved_over_1_Å": [], "band": [[0.0, 0.0], [0.2, 0.04], [0.4, 0.14], [0.8, 0.27], [1.0, 0.3], [1.2, 0.27], [1.4, 0.22], [1.7, 0.13]], "other_bands'_tops_eV": ["0.30"], "moved_with_spin": false, "rise_in_the_cell's_pressure_from_start_to_top_GPa": -0.07, "estimated_change_at_a_relaxed_volume_eV": {"barrier": 0.0}}, "notes_on_the_results": {"doubts": ["At the end, the guest lies over 1 Å from its place in the hop of the host's own atom."]}}, {"hop": 4, "cell": 3, "between_sites_of": "Ta", "no_barrier": "From both sites the guest relaxed to within 1 Å of one place, so it makes no hop between them.", "no_binding": "The guest's places with and without the vacancy are 3.0 Å apart, so the difference between two sites would count as binding.", "doubts": ["At the start, the guest lies over 1 Å from its place in the hop of the host's own atom."], "substitution_energy_eV": {"r²SCAN": 3.79, "PBEsol": 3.96, "RPBE": 3.5}, "barrier_of_the_host's_own_atom_eV": {"r²SCAN": 0.5, "PBEsol": 0.61, "RPBE": 0.48}, "vacancy's_formation_energy_with_no_guest_eV": {"PBEsol": 2.78, "RPBE": 2.59}, "in_r²SCAN": {"with_no_vacancy": {"distance_from_the_site_Å": 0.3, "neighbours": {"N": {"count": 3, "shortest_Å": 2.24, "mean_Å": 2.38}, "Ta": {"count": 8, "shortest_Å": 2.75, "mean_Å": 2.95}}, "charge_e": -0.29, "volume_Å³": 18.4, "moment_μB": 0.0}, "at_the_start": {"neighbours": {"Ta": {"count": 10, "shortest_Å": 2.79, "mean_Å": 2.98}}, "charge_e": -1.23, "volume_Å³": 22.8, "moment_μB": 0.0}}}], "run_times": ["r²SCAN relaxations and elastic bands in our DFT code, for a hop into a vacancy, 4 runs (107 atoms): 40 to 65 s each on one H200.", "searches for lower electronic states, and single points in r²SCAN, PBEsol and RPBE, in our DFT code, 10 runs (107 to 108 atoms): 49 to 171 s each on one H200.", "a search for paths on the learned potential PET-MAD-S 1.6, 4 runs (107 atoms): 125 to 702 s each on 4 vCPUs (AMD EPYC).", "r²SCAN relaxations and elastic bands in our DFT code, for a hop into a vacancy, 4 runs (107 atoms): 449 to 1,620 s each on 16 vCPUs (AMD EPYC, Intel Xeon).", "r²SCAN relaxations in our DFT code, of a guest on the host's site, 4 runs (108 atoms): 486 to 542 s each on 8 vCPUs (AMD EPYC, Intel Xeon).", "searches for lower electronic states, and single points in r²SCAN, PBEsol and RPBE, in our DFT code, 4 runs (108 atoms): 1,749 to 2,516 s each on 16 vCPUs (AMD EPYC).", "r²SCAN relaxation of an element's crystal in our DFT code, 2 runs (1 atoms): 7 to 11 s each on 8 vCPUs (AMD EPYC).", "PBEsol relaxation of an element's crystal in our DFT code, 2 runs (1 atoms): 7 to 8 s each on 8 vCPUs (AMD EPYC).", "RPBE relaxation of an element's crystal in our DFT code, 2 runs (1 atoms): 7 to 9 s each on 8 vCPUs (AMD EPYC).", "searches for lower electronic states, and single points in r²SCAN, PBEsol and RPBE, in our DFT code (108 atoms): 56 s on one H100."]}